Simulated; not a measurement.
{"formula": "W2Ru5Ir", "space_group": "Amm2", "property": "optical response and colour of a metal", "method": {"name": "r²SCAN", "program": "dft", "known_error": "In our tests on 21 metals, its reflectance near 633 nm missed the measured one by 4 percentage points in the median, but by 19 to 28 in copper, TiN and AuAl₂, and in an earlier test by 38 in VN."}, "notes": ["The spectrum is that of independent particles, without local fields or spin–orbit coupling. The free electrons' damping isn't calculated, but taken as 0.1 eV. The transitions between bands are smeared by 0.1 eV, and their lifetimes, which would smooth peaks and dips, are left out.", "A reflectance is a flat surface's at normal incidence, and the colour is that of its mirror reflection in daylight. They and ε are means over polarisations. The film is free-standing and has that mean ε, and the sunlight is AM1.5G. The sphere is far smaller than the wavelength, and a value for a range is a mean over photon energy. The dip is the lowest clear local minimum from 390 to 750 nm, and its place is only rough.", "The lowest plasmon is taken as the first energy at which ε₁ rises through zero with an ε₂ under 2, or under 5 if that zero is sharp. The strongest peak of energy loss can lie far higher. Over 8 eV ε₁ often grazes zero, so the plasmon can be many eV wide, and another zero could have counted. Its energy hasn't been tested against measurement."], "structure": {"cell": {"a": 4.344, "b": 5.477, "c": 9.481}, "sites": [["W", "2a", 0, 0, 0], ["W", "2b", 0.5, 0, 0.3314], ["Ru", "2a", 0, 0, 0.4983], ["Ru", "4d", 0, 0.2487, 0.2473], ["Ru", "4e", 0.5, 0.2481, 0.0828], ["Ir", "2b", 0.5, 0, 0.8313]], "relaxed_in": "r²SCAN", "starting_structure": "a calculated one from the Open Quantum Materials Database"}, "values": {"unscreened_plasma_energy_of_free_electrons_eV": 4.97, "least_unscreened_plasma_energy_over_polarisations_eV": 4.47, "polarisation_of_plasmon_and_onset": "along a", "lowest_plasmon_eV": 11.16, "interband_onset_eV": null, "reflectance_percent": {"450 nm": 62, "550 nm": 62, "633 nm": 60, "650 nm": 59}, "permittivity_at_633_nm": {"ε1": 16, "ε2": 38}, "dip_in_reflectance": {"wavelength_nm": 690, "reflectance_percent": 58}, "interband_ε2": {"0.5 eV": 129, "0.75 eV": 53, "1 eV": 38, "1.25 eV": 37, "1.5 eV": 39, "2 eV": 40, "3 eV": 41, "5 eV": 13}, "colour_CIELAB": {"L*": 83, "a*": 0, "b*": 0, "C*": 1}, "sunlight_absorbed_by_an_opaque_piece_percent": 35, "daylight_through_a_10_nm_film_percent": 10, "width_of_hyperbolic_range_eV": 0.0, "absorption_of_a_small_sphere_in_water_um2_per_um3": {"400 to 700 nm": 6.1, "700 to 1350 nm": 3.4}, "mean_interband_ε2_from_800_to_2500_nm": 52}, "ground_state": {"method": "r²SCAN", "program": "dft", "energy_above_hull_meV_per_atom": 0, "magnetic_order": "none"}, "notes_on_the_results": {"notes": ["The free electrons' plasma energy is 4.97 eV (5.7 along a, 4.6 along b and 4.5 along c). The plasmon is given for light polarised along a, where the crystal conducts best. That polarisation's ε₁ first rises through zero at 1.42 eV, but with an ε₂ of 25 that is too damped to count as a plasmon. The lowest zero that is sharp, or has little loss, is the plasmon at 11.16 eV.", "Up to 8 eV, the mean ε₂ of the transitions between bands has a local peak of 41 at 3.0 eV. For light polarised along a, the ε₂ of the transitions between bands is already over 1 at 0.3 eV, the lowest energy that is looked at, so no onset is given. A clear window, in which it stays under 1 just above the plasmon, is looked for only where the plasmon lies under 5 eV.", "At 633 nm, depending on the polarisation, it reflects 62% along a, 59% along b and 59% along c, a contrast of 3 points.", "The absorption of a small sphere of it in water has no strong, clear peak between 0.5 and 5 eV, but rises to 27 μm² per μm³ by 5 eV. The sphere's plasmon needs ε₁ near −3.5 and a small ε₂.", "From 2.42 eV to 3.18 eV, ε₁ is negative for one polarisation and positive for another, and that is the widest of several such stretches. But to count as hyperbolic it has to be larger in size than ε₂ in both, and no such range is 0.05 eV wide. Within that stretch it comes nearest at 2.94 eV, where ε is −7.6 + 39i along a, 6.3 + 43i along b and 7.8 + 42i along c."]}, "run_times": {"this_property": ["r²SCAN single point with independent-particle optics (8 atoms, 576 k-points, 144-point k-mesh for the optics, 140 bands, k·p interpolation between the k-points): 1.9 min on 4 vCPUs (AMD EPYC)."]}}